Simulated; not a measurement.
{"formula": "Os", "space_group": "P6_3/mmc", "property": "sound speeds, the Debye temperature, and rough estimates of the thermal conductivity", "method": {"name": "Christoffel's equation for sound, starting from the crystal as relaxed in revTPSS", "program": "VASP 6.6.1", "run_in": "revTPSS", "by_quantity": ["Debye temperature, longitudinal speed of sound, transverse speed of sound: revTPSS, from the elastic constants"], "in_general": "The elastic constants, from strained cells in the ground state's own method, give the speeds and the Debye temperature. Cahill's model gives the conductivity of a glass, and Slack's formula a rough one for the crystal, with no scattering calculated and the anharmonicity guessed from Poisson's ratio. In our test on 51 measured crystals, with r²SCAN's elastic constants, Slack's was typically off by a factor of 2.6, either way. The ground state's own program gives the stresses. Our own scripts fit the elastic constants to them, and apply the published formulas."}, "values": {"longitudinal_sound_speed_of_a_polycrystal_in_km/s": 6.03, "shear_sound_speed_of_a_polycrystal_in_km/s": 3.57, "Debye_mean_of_the_sound_speeds_in_km/s": 3.95, "highest_sound_speed_in_any_direction_in_km/s": 6.33, "lowest_sound_speed_in_any_direction_in_km/s": 3.52, "acoustic_impedance_of_a_polycrystal_in_MRayl": 137.3, "Debye_temperature_from_the_elastic_constants_in_K": 490, "least_lattice_thermal_conductivity_at_300_K_by_Cahill's_model_in_W/(m_K)": 1.09, "lattice_thermal_conductivity_at_300_K_by_Slack's_formula_in_W/(m_K)": null}, "structure": {"cell": {"a": 2.727, "c": 4.31}, "sites": [["Os", "2c", "1/3", "2/3", 0.25]], "relaxed_in": "revTPSS", "starting_structure": "a measured one from the Crystallography Open Database"}, "notes_on_the_results": {"notes": ["Sound, from the elastic constants by VASP's revTPSS: in a polycrystal 6.03 km/s lengthwise and 3.57 in shear, from a bulk modulus of 442 GPa, a shear modulus of 290 GPa and a density of 22.76 g/cm³. Its acoustic impedance is 137.3 MRayl.", "The three waves' speeds in km/s are 5.98, 3.53 and 3.52 along a; 6.33, 3.52 and 3.52 along c. Over all directions they range from 3.52 to 6.33.", "Debye temperature: 490 K, from a mean speed of 3.95 km/s, which is over the single crystal's directions and weights the slowest waves most.", "Cahill's model gives 1.09 W/(m K) at 300 K for the conductivity that its lattice would have as a glass, which is roughly the least that it could have.", "In revTPSS it is a metal, whose electrons carry and scatter heat, so Slack's estimate is left out."]}, "run_times": {"this_calculation": ["The learned potential PET-OMat, finite-difference Hessian to precondition DFT's relaxation, 4 runs (2 atoms): 1 to 11 s each on 4 vCPUs (AMD EPYC), summing to 24 s.", "VASP, revTPSS relaxation in a fixed cell for the elastic constants, 2 runs (2 atoms, 17,100 k-points, 1 step): 62 s to 2.0 min each on 16 vCPUs.", "VASP, revTPSS relaxation in a fixed cell for the elastic constants, 2 runs (2 atoms, 17,100 k-points, 2 steps): 4.3 to 9.4 min each on 32 vCPUs (AMD EPYC).", "Together these used 8.1 vCPU-hours."]}}